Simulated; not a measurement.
{"formula": "Hf2TaRu5B2", "space_group": "P4/mbm", "property": "Bader charges", "method": {"name": "r²SCAN, with Bader's analysis of the density", "program": "our DFT code", "known_error": "In our tests on over 100 crystals, our DFT code's and VASP's mean charges of an element differed by 0.01 e in the median, and by about 0.3 e at most, in perchlorates, where our DFT code's match a calculation with all the electrons."}, "notes": ["Sites are numbered by element in the order of the structure's list, and are given only where an element's atoms differ by 0.05 e or more.", "A Bader charge is not an oxidation state: in a salt it's usually smaller, and in an alloy it also counts how the atoms share the space.", "Our own script averages the atoms' charges, and gives any maximum of the density on a bond between two like atoms of a non-metal or metalloid to those atoms.", "Electrons between the atoms, as in an electride, count as an atom's unless the density has a maximum there.", "The values leave out spin–orbit coupling."], "values": {"mean_charges_e": {"Hf": 1.75, "Ta": 1.27, "Ru": -0.82, "B": -0.35}, "charges_of_unlike_sites_e": {"Ru1": -0.58, "Ru2": -0.87}, "mean_basin_volumes_Å3": {"Hf": 12.3, "Ta": 12.9, "Ru": 16.7, "B": 7.8}}, "structure": {"cell": {"a": 9.412, "c": 3.083}, "sites": [["Hf", "4g", 0.1759, 0.6759, 0], ["Ta", "2a", 0, 0, 0], ["Ru", "2c", 0, 0.5, 0.5], ["Ru", "8j", 0.0704, 0.2179, 0.5], ["B", "4g", 0.3789, 0.8789, 0]], "relaxed_in": "r²SCAN", "starting_structure": "a calculated one from the Alexandria database"}, "ground_state": {"method": "r²SCAN", "program": "our DFT code", "energy_above_hull_meV_per_atom": 0, "magnetic_order": "none"}, "run_times": {"this_property": ["Our DFT code, r²SCAN single point with Bader charges (20 atoms, 324 k-points): 31 s on 16 vCPUs (Intel Xeon)."]}}